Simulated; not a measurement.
{"formula": "AgCoPtO4", "space_group": "Imma", "property": "surface energy and band edges", "of": {"face": "(1 1 0)", "terminations": ["O, with O at 0.10 Å and CoPt at 0.23 Å beneath it as cut", "Ag, with O at 0.84 Å beneath it as cut"]}, "method": {"name": "r²SCAN+U (U = 2.3 eV on Co) on a slab", "program": "dft"}, "notes": ["The cut breaks 5.4 Ag–O (2.17 to 2.27 Å), 5.4 Co–O (1.92 Å) and 5.4 Pt–O (2.05 Å) bonds per nm², for the two new faces together.", "The slab's two sides differ, so its energy and stress are their means, and any pair of numbers is in the order of the terminations.", "With a U, the d or f electrons at a face may have several states, and no other was sought.", "The slab is bare and stoichiometric. A learned potential (PET-OMat) chose its cut.", "The values leave out spin–orbit coupling.", "The remaining notes are on the crystal's structure and ground state.", "r²SCAN+U puts Cu's and Ag's filled d levels too high, so such a compound's gap is typically 0.8 to 1.5 eV too narrow, and can close."], "caution": "Some of these results are doubtful; see the notes after them.", "structure": {"cell": {"a": 5.795, "b": 6.385, "c": 8.645}, "sites": [["Ag", "4e", 0, 0.25, 0.6561], ["Co", "4c", 0.25, 0.25, 0.25], ["Pt", "4a", 0, 0, 0], ["O", "8h", 0, 0.0546, 0.2328], ["O", "8i", 0.2186, 0.25, 0.0265]], "relaxed_in": "r²SCAN+U (U = 2.3 eV on Co)", "starting_structure": "a calculated one from the Alexandria database", "slab": {"atoms": 70, "thickness_A": 21.5, "surface_cell": {"a": 6.1, "b": 6.1, "gamma": 90.2}}}, "values": {"mean_surface_energy_J_per_m2": null, "ionisation_energy_eV": null, "electron_affinity_eV": null}, "ground_state": {"method": "r²SCAN+U", "program": "dft", "energy_above_hull_meV_per_atom": 57, "magnetic_order": "none"}, "notes_on_the_results": {"notes": ["As cut, the slab has an electric field inside, from a polar cut or from charge that passes between its sides, and it wasn't relaxed. Another termination of this face needn't have one. Such a field tilts a slab's levels, and makes its energy depend on its thickness. So its figures are unreliable, and none is given as a value."], "on_the_method": {"known_error": "None applies, since it gives no value."}}, "run_times": {"this_property": ["The learned potential PET-OMat, first guess at the structure, which DFT may not use (14 atoms): 7 s on 4 vCPUs (AMD EPYC).", "The learned potential PET-OMat, screening and relaxations of candidate slabs, 3 runs (at most 128 atoms): from 2.0 min (1 face) to 7.8 min (12 faces) on 16 vCPUs (Intel Xeon), summing to 12 min.", "r²SCAN+U single point, 23 runs: from 13 s (28 atoms, 128 k-points) to 7.3 min (140 atoms, 45 k-points, cell with vacuum) on 16 vCPUs, summing to 50 min.", "r²SCAN+U single point, 4 runs: from 9 s (14 atoms, 80 k-points) to 21 s (28 atoms, 48 k-points) on 4 vCPUs, summing to 54 s.", "r²SCAN+U relaxation in a fixed cell, 7 runs (cell with vacuum): from 44 s (84 atoms, 4 k-points, 6 steps) to 7.6 min (140 atoms, 24 k-points, 5 steps) on 16 vCPUs, summing to 23 min.", "HSE06 single point with band energies (14 atoms, 5×5×5 k-mesh, bands at 5 k-points): 25 s on 16 vCPUs (AMD EPYC).", "r²SCAN+U single point with band energies, 2 runs (14 atoms, bands at 1 k-point): 7 s (5×5×5 k-mesh) and 7 s (48 k-points) on 4 vCPUs.", "r²SCAN+U single point with band energies, 2 runs (140 atoms, cell with vacuum): 7.1 min (15 k-points, bands at 17 k-points) and 12 min (16 k-points, bands at 16 k-points) on 16 vCPUs (Intel Xeon).", "HSE06 single point, 3 runs (84 atoms, cell with vacuum): from 2.8 min (4 k-points) to 11 min (8 k-points) on 16 vCPUs, summing to 20 min.", "Together these used 33 vCPU-hours.", "These runs were for 6 cuts of its faces together."]}}